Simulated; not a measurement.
{"formula": "Li2MoF6", "space_group": "P4_2/mnm", "property": "refractive index and optical absorption", "method": {"name": "r²SCAN+U by independent particles, moved to HSE06's gap, without excitons, local fields, phonons or spin–orbit coupling", "program": "dft", "known_error": "We have no test on magnets, and in our tests on 54 other crystals with direct gaps over 1.2 eV, it missed the refractive index measured below the gap by 3% on average."}, "notes": ["Those differ slightly, which adds to the error of any difference between the runs, and can by itself fail a check.", "In a magnet one shift for all transitions is crude, and those within an ion's own shell, which colour many such crystals, are missing.", "The onsets share the error of HSE06's gap. In our one test on a magnet of a 4d or 5d metal HSE06's gap was about 2 eV wider than the measured one, and in 44 magnetic insulators of 3d metals it missed by 0.7 eV on average.", "The remaining notes are on the crystal's structure and ground state.", "The gap in r²SCAN+U may be too narrow, but a U on Mo or W can also open a gap in a crystal that is really a metal.", "r²SCAN+U can choose the wrong magnetic order, or give one to a crystal that really has none."], "caution": "Some of these results are doubtful; see the notes after them.", "values": {"refractive_index_at_long_wavelengths": 1.58, "electronic_permittivity": 2.51, "refractive_index_at_589_nm": 1.61, "refractive_index_at_589_nm_by_polarisation": {"across c": 1.59, "along c": 1.63}, "birefringence_at_long_wavelengths": 0.032, "birefringence_at_589_nm": 0.038, "abbe_number": null, "onset_of_direct_absorption_at_1_per_μm_eV": 5.27, "onset_above_band_gap_eV": 3.09, "onset_of_direct_absorption_at_10_per_μm_eV": 5.39, "direct_absorption_at_589_nm_per_μm": 0, "efficiency_of_an_ideal_solar_cell_0.5_μm_thick_by_direct_absorption_percent": 1.9}, "structure": {"cell": {"a": 4.644, "c": 9.221}, "sites": [["Li", "4e", 0, 0, 0.3356], ["Mo", "2a", 0, 0, 0], ["F", "4f", 0.2971, 0.2971, 0], ["F", "8j", 0.3051, 0.3051, 0.3367]], "relaxed_in": "r²SCAN+U (U = 2.7 eV on Mo)", "starting_structure": "a measured one from the Crystallography Open Database"}, "ground_state": {"method": "r²SCAN+U", "program": "dft", "energy_above_hull_meV_per_atom": 0, "magnetic_order": "ferromagnetic", "kind_of_order_is_decided_in_this_method": false}, "notes_on_the_results": {"notes": ["Every transition is moved up by 0.36 eV, which makes the least direct gap 2.29 eV, as in HSE06. The band gap in HSE06 is 2.19 eV, and without phonons nothing is absorbed between the two.", "The transition across r²SCAN+U's least direct gap, at M, is forbidden or nearly so: its Kane energy 2|p|²/m is under 0.01 eV. No transition at that point up to 3.0 eV higher has a mean Kane energy of 1 eV.", "Direct absorption that is under 1 per μm, but can still matter in a thick piece, begins at the least direct gap of 2.29 eV.", "Some polarisation reaches 1 per μm at 2.36 eV, but from 2.46 to 5.24 eV none does, and only at 5.29 eV do they all. By axis, it is first reached at 5.29 eV across c and 2.36 eV along c. In between, the strongest absorption falls back to 0.00 per μm, at 2.92 eV.", "Up to 9 eV, the mean ε₂, smoothed, has peaks of 1.3 at 5.6 eV, 1.4 at 6.6 eV and 1.5 at 7.9 eV.", "The mean index rises by 0.0004 from 656 to 486 nm, for an Abbe number of 1599.0, which doesn't count, since the crystal absorbs at or near those wavelengths.", "Sunlight (AM1.5G) offers 10.9 mA/cm² above the band gap of 2.19 eV, of which a film 500 nm thick on a mirror, with no reflection at its front, absorbs 1.1 by direct transitions. With only the radiative loss of a perfect absorber with that gap, a film's efficiency would be 1.9%.", "A weaker band lies below the main absorption, and the onset at 1 per μm may be either's.", "The remaining notes are on the crystal's structure and ground state.", "The magnetic order is undecided, since the lowest states are too close to rank with confidence.", "The gap depends on the order: in r²SCAN+U and on the same k-points, another state, with opposed spins and no net moment, has a gap that is 0.08 eV wider."]}, "run_times": {"this_property": ["HSE06 single point with band energies (18 atoms, 75 k-points, bands at 5 k-points, spin-polarised): 51 s on 16 vCPUs (AMD EPYC).", "PBEsol+U single point, 2 runs (18 atoms, 18 k-points, spin-polarised): 7 to 8 s each on 4 vCPUs (AMD EPYC).", "PBEsol+U search for the lowest filling of the orbitals (18 atoms, 18 k-points, spin-polarised, light settings): 34 s on 4 vCPUs (AMD EPYC).", "HSE06 single point with band energies (18 atoms, 75 k-points, bands at 5 k-points, spin-polarised): 2.6 min on 16 vCPUs (AMD EPYC).", "r²SCAN+U single point with independent-particle optics, 2 runs (18 atoms, 192 k-points, spin-polarised): 49 s (1 k-point for the optics, 35 empty bands) and 14 min (57 empty bands) on 4 vCPUs (AMD EPYC).", "Together these used 1.9 vCPU-hours."]}}